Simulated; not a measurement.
{"material": "amorphous Al₇₈B₁₀Li₇Si₅ oxide", "family": "silicate glasses and oxynitrides", "design": {"base": "Al", "second": "Si", "second_percent": 5, "third": "Li", "third_percent": 7, "fourth": "B", "fourth_percent": 10, "nitrogen": 0}, "nominal_atomic_percent": {"Al": 31.77, "B": 4.07, "Li": 2.85, "O": 59.27, "Si": 2.04}, "method": "One cell of this glass, which learned potentials quenched from the melt and DFT then relaxed. One cell's values scatter about the glass's. Springs kept the hot anions from pairing. So fast a quench leaves more disorder than a real glass has, and the composition may really crystallise or unmix. VASP then calculated the cells in r²SCAN+rVV10 at one k-point, without spin. A cell counts as relaxed if no force is over 0.15 eV/Å. A learned potential proposes how the ions follow a strain or a field, and directions in which it slides are pinned. That can leave one cell's modulus a fifth too high. The moduli are Voigt's averages, an upper bound. Neighbours are counted within 1.32 times the cation's usual distance to its three nearest anions, and their means are over the cations. The mean bond length averages each kind of bond's median. The formation energy is from the elements' crystals and molecules, whose runs had their own cutoff and k-meshes, with no correction. The electrons' responses are plain r²SCAN's. The spectrum is of independent electrons on a finer mesh, with the empty bands raised by HSE06's shift. Tauc's line is fitted where α is 30,000 to 200,000 per cm, and no gap is given where it ends well below the cells' lowest transitions. The index is at 633 nm, from ε∞ in a finite field, with that spectrum's dispersion.", "check_against_measurements": {"summary": "Against measurements on dense films and bulk glasses of oxides and oxynitrides, this method's mean error, and its root-mean-square error in a change, were: density 1% low and 5% (45 cases); Young's modulus 18% low and 21% (29 cases); index 1% high and 3% (34 cases); dielectric constant κ 3% low and 37% (76 cases); Tauc gap 13% low and 23% (31 cases, and 1 with no value). Over amorphous materials of all sorts, they were 1% high and 2% for 50 bond lengths, and 1% high and 13% for 53 coordination numbers. No formation energy or thermal conductivity was compared.", "properties": {"density": {"bar": "met", "least_change_taken_as_resolved": "12%"}, "Young's modulus": {"bar": "missed, with an error in a change of 21% (23% among films), against a bar of 11% and 64% for predicting no change", "least_change_taken_as_resolved": "26%"}, "refractive index": {"bar": "missed, with an error in a change of 4.1% among films, against a bar of 3.5% and 19% for predicting no change", "least_change_taken_as_resolved": "7%"}, "dielectric constant κ": {"bar": "missed, with an error in a change of 37% (45% among films), against a bar of 15% and 90% for predicting no change", "least_change_taken_as_resolved": "45%"}, "Tauc gap": {"bar": "missed, with an error in a change of 23%, against a bar of 9% and 39% for predicting no change", "least_change_taken_as_resolved": "26%"}, "mean bond length": {"bar": "missed, with an error in a change of 2.7% among films, against a bar of 2% and 22% for predicting no change", "least_change_taken_as_resolved": "4%"}, "mean coordination number": {"bar": "missed, with an error in a change of 13% (15% among films), against a bar of 10% and 69% for predicting no change", "least_change_taken_as_resolved": "17%"}}}, "atoms_in_the_cell": {"Al": 31, "B": 4, "Li": 3, "O": 58, "Si": 2}, "density_g_per_cm3": 3.069, "youngs_modulus_gpa": 143.829, "mean_coordination": 4.425, "mean_bond_length_angstrom": 1.801, "formation_energy_ev_per_atom": -3.089, "static_dielectric_constant": 8.472, "refractive_index": 1.667, "tauc_gap_ev": 5.858, "bulk_modulus_gpa": 73.845, "shear_modulus_gpa": 61.184, "electronic_dielectric_constant": 2.739, "hse06_gap_between_levels_at_gamma_ev": 5.634, "failures": [], "structure_from_the_learned_potential": {"cubic_cell_side_angstrom": 10.076, "positions_angstrom": {"Al": [[5.274, 7.133, 0.002], [3.947, 4.705, 8.54], [8.794, 10.045, 2.68], [7.365, 9.417, 7.592], [9.818, 1.209, 7.657], [6.215, 2.448, 7.684], [9.14, 8.868, 4.962], [5.978, 4.649, 6.035], [4.624, 8.315, 2.791], [8.983, 4.232, 7.061], [1.899, 4.342, 6.187], [2.08, 3.166, 9.249], [8.266, 2.98, 9.847], [1.744, 3.07, 2.328], [1.717, 8.899, 6.451], [4.501, 0.071, 7.173], [8.339, 6.742, 10.019], [6.767, 6.248, 2.444], [3.605, 6.637, 6.133], [7.805, 1.819, 5.393], [5.054, 1.795, 10.014], [4.527, 4.154, 1.145], [3.391, 0.568, 2.204], [1.225, 6.084, 8.306], [0.467, 1.01, 0.501], [9.594, 6.821, 2.846], [3.88, 5.121, 3.691], [6.111, 3.046, 3.19], [6.268, 7.839, 5.573], [0.019, 8.49, 8.964], [2.131, 7.823, 3.813]], "B": [[5.741, 0.152, 3.665], [8.945, 3.238, 2.717], [7.685, 9.538, 0.297], [8.142, 5.864, 4.851]], "Li": [[0.639, 1.598, 4.31], [2.132, 5.946, 1.147], [3.689, 2.331, 4.648]], "O": [[0.203, 0.602, 2.138], [8.76, 8.605, 0.204], [2.787, 5.379, 5.109], [1.451, 2.472, 0.689], [9.23, 9.587, 7.837], [7.831, 5.282, 6.058], [8.55, 3.314, 1.437], [2.93, 9.058, 2.794], [3.588, 0.578, 0.392], [1.299, 9.539, 9.874], [8.833, 8.374, 3.263], [7.905, 8.308, 6.076], [7.216, 0.962, 6.926], [9.314, 1.573, 9.423], [8.779, 0.517, 4.472], [5.762, 8.931, 4.212], [5.786, 7.509, 1.702], [8.36, 6.224, 1.658], [6.846, 9.638, 9.324], [7.902, 3.069, 3.673], [4.928, 1.329, 8.278], [0.751, 8.407, 4.96], [5.788, 4.8, 2.329], [1.108, 0.516, 6.333], [5.367, 4.19, 7.632], [4.998, 3.923, 4.477], [3.85, 3.21, 9.784], [2.842, 3.497, 7.468], [3.607, 1.139, 6.084], [1.211, 6.882, 2.592], [1.855, 4.897, 9.509], [5.312, 6.359, 5.945], [9.944, 6.711, 9.349], [3.763, 8.095, 10.053], [3.068, 8.169, 5.533], [6.793, 6.856, 9.301], [5.661, 8.87, 6.948], [8.584, 4.263, 8.733], [9.253, 2.512, 6.52], [6.624, 2.537, 9.462], [6.786, 3.088, 6.099], [9.341, 5.855, 4.298], [3.864, 6.849, 3.419], [1.429, 1.829, 8.202], [7.575, 0.175, 1.457], [2.691, 1.83, 3.105], [0.183, 3.278, 3.122], [1.136, 7.819, 7.704], [0.512, 5.052, 6.973], [5.206, 2.516, 1.682], [7.053, 6.484, 4.187], [4.524, 5.535, 0.004], [6.17, 1.335, 4.146], [3.034, 4.388, 2.265], [5.068, 0.05, 2.475], [3.06, 9.495, 7.961], [1.749, 2.785, 5.425], [3.061, 6.06, 7.669]], "Si": [[2.211, 1.799, 6.667], [2.948, 9.388, 9.575]]}}, "structure_relaxed_by_dft": {"cubic_cell_side_angstrom": 10.065, "positions_angstrom": {"Al": [[5.27, 7.123, 10.06], [3.928, 4.699, 8.536], [8.787, 10.023, 2.682], [7.354, 9.405, 7.584], [9.8, 1.208, 7.652], [6.207, 2.449, 7.676], [9.138, 8.86, 4.971], [5.965, 4.642, 6.034], [4.622, 8.309, 2.778], [8.975, 4.234, 7.057], [1.888, 4.345, 6.166], [2.08, 3.151, 9.248], [8.258, 2.983, 9.844], [1.746, 3.075, 2.334], [1.723, 8.899, 6.45], [4.497, 0.075, 7.153], [8.338, 6.708, 10.005], [6.761, 6.243, 2.442], [3.603, 6.637, 6.127], [7.792, 1.824, 5.381], [5.05, 1.79, 10.002], [4.522, 4.147, 1.14], [3.379, 0.566, 2.197], [1.229, 6.081, 8.295], [0.468, 1.01, 0.505], [9.591, 6.81, 2.841], [3.878, 5.123, 3.684], [6.109, 3.052, 3.181], [6.267, 7.821, 5.559], [0.016, 8.474, 8.961], [2.137, 7.812, 3.808]], "B": [[5.74, 0.154, 3.659], [8.937, 3.25, 2.723], [7.664, 9.517, 0.299], [8.135, 5.852, 4.85]], "Li": [[0.645, 1.568, 4.306], [2.129, 5.952, 1.136], [3.707, 2.331, 4.64]], "O": [[0.203, 0.599, 2.14], [8.739, 8.578, 0.2], [2.785, 5.384, 5.099], [1.46, 2.463, 0.699], [9.216, 9.576, 7.841], [7.819, 5.27, 6.059], [8.536, 3.321, 1.44], [2.925, 9.046, 2.786], [3.583, 0.573, 0.386], [1.293, 9.53, 9.867], [8.832, 8.361, 3.27], [7.902, 8.289, 6.078], [7.213, 0.96, 6.916], [9.303, 1.576, 9.421], [8.76, 0.514, 4.47], [5.765, 8.917, 4.201], [5.785, 7.505, 1.693], [8.352, 6.213, 1.662], [6.823, 9.627, 9.315], [7.896, 3.073, 3.682], [4.919, 1.329, 8.263], [0.759, 8.4, 4.958], [5.785, 4.795, 2.319], [1.099, 0.521, 6.327], [5.348, 4.186, 7.63], [4.994, 3.932, 4.471], [3.845, 3.202, 9.771], [2.827, 3.482, 7.445], [3.598, 1.135, 6.069], [1.22, 6.873, 2.589], [1.862, 4.883, 9.487], [5.306, 6.351, 5.947], [9.952, 6.696, 9.356], [3.754, 8.077, 10.033], [3.072, 8.168, 5.526], [6.791, 6.835, 9.286], [5.655, 8.861, 6.932], [8.574, 4.271, 8.731], [9.236, 2.518, 6.52], [6.62, 2.535, 9.455], [6.758, 3.079, 6.088], [9.336, 5.839, 4.291], [3.868, 6.846, 3.413], [1.426, 1.819, 8.203], [7.563, 0.164, 1.464], [2.689, 1.829, 3.105], [0.189, 3.295, 3.12], [1.137, 7.816, 7.699], [0.508, 5.053, 6.962], [5.201, 2.512, 1.677], [7.044, 6.482, 4.185], [4.514, 5.529, 0.006], [6.164, 1.341, 4.142], [3.035, 4.384, 2.262], [5.058, 0.052, 2.47], [3.053, 9.492, 7.944], [1.736, 2.789, 5.407], [3.053, 6.05, 7.655]], "Si": [[2.208, 1.812, 6.661], [2.939, 9.374, 9.559]]}}, "run_times": ["melt and quench on the learned potential PET-MAD-S 1.6 (with VASP's single points, to correct its pressure), 6 runs (98 to 103 atoms): 3,442 to 3,613 s each on 4 vCPUs (Intel Xeon).", "r²SCAN+rVV10 relaxation in VASP, 6 runs (98 to 103 atoms): 218 to 301 s each on 16 vCPUs (AMD EPYC, Intel Xeon).", "r²SCAN response to a field in VASP, 4 runs (98 to 103 atoms): 403 to 810 s each on 16 vCPUs (AMD EPYC, Intel Xeon).", "r²SCAN+rVV10 force constants in VASP, 4 runs (98 to 103 atoms): 568 to 941 s each on 16 vCPUs (AMD EPYC).", "r²SCAN+rVV10 elastic constants in VASP, 6 runs (98 to 103 atoms): 676 to 1,007 s each on 16 vCPUs (AMD EPYC, Intel Xeon).", "HSE06 levels in VASP, 4 runs (98 to 103 atoms): 79 to 141 s each on 16 vCPUs (AMD EPYC, Intel Xeon).", "r²SCAN optical spectrum in VASP, 4 runs (98 to 103 atoms): 390 to 502 s each on 16 vCPUs (AMD EPYC)."]}